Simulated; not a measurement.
{"formula": "ZrPdAl", "space_group": "P-62c", "property": "relaxed structure and formation energy", "method": {"name": "r²SCAN", "program": "dft", "known_error": "On alloys and other crystals with few anions or none in our tests, it missed measured formation enthalpies by 0.05 eV per atom and volumes by 1.5% on average. Its competing phases and elements may have used any of our builds. Put on one zero, their energies agreed within 0.13 meV per atom in nine of ten, but about one magnetic run in fifty ended in another state."}, "notes": ["A learned potential took the relaxation's first steps, and DFT finished it. No distortion of lower symmetry was looked for, except any that an order of spins or orbitals brings, so the crystal may be unstable against one.", "The hull is built from a list of measured and predicted phases of these elements, in the same method. Most of those were relaxed by a learned potential and then loosely by DFT, which in a few left the potential's cell as it was.", "In our tests the cohesive energies of 22 transition metals missed by 0.4 eV per atom on average, and a compound carries its elements' errors in proportion.", "The states at the Fermi level are averaged over about 0.1 eV.", "A label such as Pd1 counts that element's sites, in the structure's order.", "The formation energy is relative to ω-Zr (lower in r²SCAN than its usual form), fcc Pd (ferromagnetic in r²SCAN, unlike the real metal; the moments lower that metal by about 10 meV per Pd atom) and fcc Al."], "caution": "Some of these results are doubtful; see the notes after them.", "structure": {"cell": {"a": 7.181, "c": 7.125}, "sites": [["Zr", "6h", 0.0168, 0.414, 0.25], ["Pd", "2b", 0, 0, 0.25], ["Pd", "4f", "1/3", "2/3", 0.5257], ["Al", "6g", 0.7436, 0, 0]], "relaxed_in": "r²SCAN", "before_relaxation": {"source": "a guess, made by putting other elements into another crystal's structure, and relaxing or resizing it with learned potentials", "space_group": "P-62c", "cell": {"a": 7.206, "c": 7.084}, "sites": [["Zr", "6h", 0.0156, 0.4104, 0.25], ["Pd", "2b", 0, 0, 0.25], ["Pd", "4f", "1/3", "2/3", 0.5251], ["Al", "6g", 0.7425, 0, 0]]}}, "values": {"formation_energy_eV_per_atom": -0.801, "energy_above_hull_meV_per_atom": 0, "cohesive_energy_eV_per_atom": 5.26, "band_gap_eV": 0.0, "states_at_fermi_level_per_eV_per_atom": 0.49, "unenhanced_sommerfeld_coefficient_mJ_per_K2_per_mol_of_atoms": 1.15, "density_g_per_cm3": 7.03, "volume_Å3_per_atom": 17.68, "magnetic_order": "none", "dimensions_of_bonding": 3, "is_polar": false, "nearest_neighbours_Å": {"Pd–Al": 2.56, "Zr–Pd": 2.78}, "neighbours": {"Zr": "5 Pd (2 at 2.78, 2 at 2.86 and 1 at 2.91 Å), 6 Al (2 at 3.01, 2 at 3.06 and 2 at 3.17 Å) and 4 Zr (2 at 3.57 and 2 at 3.61 Å)", "Pd1": "6 Al at 2.56 Å and 3 Zr at 2.91 Å", "Pd2": "3 Al at 2.72 Å, 6 Zr (3 at 2.78 and 3 at 2.86 Å) and 1 Pd at 3.20 Å", "Al": "4 Pd (2 at 2.56 and 2 at 2.72 Å) and 6 Zr (2 at 3.01, 2 at 3.06 and 2 at 3.17 Å)"}, "shortest_distances_of_other_pairs_Å": {"Al–Al": 3.19}, "lowest_mixture_of_other_formulas": [{"formula": "Zr2PdAl3", "space_group": "P6_3/mmc", "share_of_atoms": 0.5, "formation_energy_eV_per_atom": -0.757, "structure_is_by_analogy": true}, {"formula": "Pd2ZrAl", "space_group": "P6_3/mmc", "share_of_atoms": 0.333, "formation_energy_eV_per_atom": -0.855, "structure_is_from": "OQMD"}, {"formula": "ZrPd", "space_group": "Cmcm", "share_of_atoms": 0.167, "formation_energy_eV_per_atom": -0.68, "structure_is_from": "the Materials Project"}], "energy_above_that_mixture_meV_per_atom": -25}, "notes_on_the_results": {"notes": ["Another structure of this formula, one built by analogy with a form of ZrPtAl, in space group P-62m, lies 3 meV per atom above the crystal, which counts as a tie, and has nearly the same volume.", "The relaxed crystal is itself among the listed phases, one built by analogy with a form of ZrPtAl.", "No lower state came from starting with parallel or opposed spins."]}, "run_times": {"relaxation_and_ground_state": ["The learned potential PET-MAD, first guess at the structure, which DFT may not use (18 atoms): 9 s on 4 vCPUs (Intel Xeon).", "r²SCAN single point, 8 runs (18 atoms): from 17 s (5×5×5 k-mesh, light settings) to 82 s (7×7×7 k-mesh) on 4 vCPUs (Intel Xeon), summing to 5.5 min.", "r²SCAN single point, 5 runs (spin-polarised, light settings): from 8 s (18 atoms, 5×5×5 k-mesh) to 67 s (36 atoms, 90 k-points) on 16 vCPUs, summing to 2.2 min.", "r²SCAN relaxation (18 atoms, 150 k-points, 5 steps): 25 s on 16 vCPUs (Intel Xeon).", "r²SCAN single point with band energies (18 atoms, 6×6×6 k-mesh, bands at 80 k-points): 11 s on 16 vCPUs (AMD EPYC).", "Together these used 67 vCPU-minutes."]}}